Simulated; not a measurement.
{"formula": "CaAlAsO", "space_group": "P6_3mc", "property": "lattice thermal conductivity", "of": {"temperature_K": 300}, "method": {"name": "the phonons' Boltzmann equation with three-phonon, four-phonon and isotope scattering, and wave-like tunnelling between branches, on forces from r²SCAN", "program": "The DFT code, phono3py 4.13 and FourPhonon 1.3, with our own scripts for the force constants", "known_error": "In our test of r²SCAN near 300 K on 44 crystals that are bonded in three dimensions, it lay typically 13% above single crystals' measured values and 50% above polycrystals', and one in ten was off by a factor of 2."}, "notes": ["The crystal is taken as perfectly ordered, and any mixing of its elements on one kind of site, as in a solid solution, would usually lower the conductivity, and greatly if their masses differ widely.", "The conductivity is a mean over directions, for the perfect lattice as it is at 0 K, whether or not that survives to this temperature.", "The force constants were fitted to the forces in 108 randomly displaced supercells, with Born charges found by perturbation theory with r²SCAN.", "The strongest bonds set the cubic forces' share, which says little of a loosely held atom.", "The carriers' medians are weighted by the heat that each mode carries, and that of the free path needn't be the product of the other two. These medians follow whichever modes still carry the heat, so more scattering can raise them.", "Branches are counted from the lowest at each wavevector.", "The phonons' mesh has 1,445 wavevectors, and a listed mode's share of the heat is that of all its equivalent wavevectors together. The modes nearest Γ also stand for the longer waves that the mesh misses, so their shares, and those of the lowest frequencies, depend on the mesh.", "Tunnelling between branches is in the conductivity, and is left out of the shares of the heat and of the medians.", "The grains' walls are taken to scatter every phonon. The values by axis within one grain include tunnelling.", "Wavevectors q are in the reciprocal axes of the conventional cell.", "The remaining notes are on the crystal's structure and ground state.", "The gap in r²SCAN is typically 20 to 30% too narrow, by our tests."], "values": {"conductivity_W_per_m_K": 9.4, "conductivity_by_axis_W_per_m_K": {"a": 11, "b": 11, "c": 6.6}, "isotopically_pure_conductivity_W_per_m_K": 9.5, "conductivity_in_100_nm_grains_W_per_m_K": 6.2, "conductivity_by_axis_within_one_100_nm_grain_W_per_m_K": {"a": 7.2, "b": 7.2, "c": 4.1}, "frequency_below_which_heat_is_carried_in_100_nm_grains_cm-1": {"50%": 99, "90%": 186}, "percent_of_heat_by_the_lowest_three_branches_in_100_nm_grains": 53, "lattice_thermal_diffusivity_mm2_per_s": 5.0, "isochoric_heat_capacity_MJ_per_m3_K": 1.89, "heat_carriers": {"median_free_path_nm": 34, "median_speed_km_per_s": 3.0, "median_lifetime_ps": 11, "percent_of_heat_capacity_that_carries_half_the_heat": 2.3}, "frequency_below_which_heat_is_carried_cm-1": {"50%": 80, "90%": 162}, "percent_of_heat_by_frequency_cm-1": {"0 to 40": 20, "40 to 60": 13, "60 to 80": 16, "80 to 100": 14, "100 to 120": 14, "120 to 140": 8, "140 to 160": 4, "160 to 180": 3, "180 to 200": 3, "over 200": 5}, "percent_of_heat_by_branch": {"1": 18, "2": 21, "3": 25, "4": 11, "5": 8, "6": 5, "7 to 24": 12}, "modes_that_carry_the_most_heat": [{"branch": 3, "at": "q = (1/17, 0, 0)", "equivalent_wavevectors": 6, "frequency_cm-1": 37, "speed_km_per_s": 6.3, "lifetime_ps": 64, "percent_of_heat": 5.5}, {"branch": 1, "at": "q = (1/17, 0, 1/5)", "equivalent_wavevectors": 12, "frequency_cm-1": 28, "speed_km_per_s": 3.4, "lifetime_ps": 91, "percent_of_heat": 4.2}, {"branch": 2, "at": "q = (1/17, 0, 0)", "equivalent_wavevectors": 6, "frequency_cm-1": 21, "speed_km_per_s": 3.5, "lifetime_ps": 140, "percent_of_heat": 3.7}, {"branch": 3, "at": "q = (1/17, 0, 1/5)", "equivalent_wavevectors": 12, "frequency_cm-1": 50, "speed_km_per_s": 6.0, "lifetime_ps": 21, "percent_of_heat": 2.9}, {"branch": 3, "at": "q = (0, 0, 1/5)", "equivalent_wavevectors": 2, "frequency_cm-1": 34, "speed_km_per_s": 5.6, "lifetime_ps": 76, "percent_of_heat": 2.0}, {"branch": 3, "at": "q = (1/17, 1/17, 0)", "equivalent_wavevectors": 6, "frequency_cm-1": 63, "speed_km_per_s": 5.9, "lifetime_ps": 30, "percent_of_heat": 1.8}, {"branch": 3, "at": "q = (1/17, 1/17, 1/5)", "equivalent_wavevectors": 12, "frequency_cm-1": 72, "speed_km_per_s": 5.7, "lifetime_ps": 15, "percent_of_heat": 1.6}, {"branch": 2, "at": "q = (1/17, 0, 1/5)", "equivalent_wavevectors": 12, "frequency_cm-1": 29, "speed_km_per_s": 3.5, "lifetime_ps": 30, "percent_of_heat": 1.4}], "heat_capacity_weighted_anharmonic_linewidth_percent_of_frequency": 1.2, "cubic_forces_at_classical_thermal_displacements_percent_of_harmonic": 18, "four_phonon_percent_of_heat_carrying_phonons_scattering": 8, "tunnelling_percent_of_conductivity": 1}, "structure": {"cell": {"a": 3.898, "c": 11.277}, "sites": [["Ca", "2b", "1/3", "2/3", 0], ["Al", "2a", 0, 0, 0.2195], ["As", "2b", "1/3", "2/3", 0.3025], ["O", "2a", 0, 0, 0.0642]], "relaxed_in": "r²SCAN", "starting_structure": "a calculated one from the Alexandria database"}, "ground_state": {"method": "r²SCAN", "program": "dft", "energy_above_hull_meV_per_atom": 44, "magnetic_order": "none"}, "notes_on_the_results": {"notes": ["The conductivity would be 9% higher without four-phonon scattering, and 3% lower in the relaxation-time approximation.", "Our own correction for the longest sound waves, which phono3py's mesh samples poorly, gives 9% of the conductivity.", "By the fitted force constants, the lowest optical mode at Γ is 77 cm⁻¹, moving the atoms mostly perpendicular to c, with 58% of its kinetic energy on As, 20% on Al and 14% on Ca; and the lowest mode of the waves that double the cell, at A, is 50 cm⁻¹, moving the atoms mostly perpendicular to c, with 50% of its kinetic energy on As, 23% on Ca and 18% on Al. A mode can be low because its atoms are heavy, so these shares needn't show which atom is held most loosely.", "A separate calculation of its harmonic spectrum, by frozen waves, found no imaginary mode at its own wavevectors."]}, "run_times": {"this_property": ["Drawing of randomly displaced supercells: 1 s on 4 vCPUs (AMD EPYC).", "r²SCAN single point, 110 runs: from 7 s (24 atoms, 2×2×2 k-mesh) to 26 s (40 atoms, 2×2×2 k-mesh) on 4 vCPUs (AMD EPYC), summing to 29 min.", "r²SCAN single point, 2 runs (40 atoms, 10 k-points): 12 to 14 s each on 16 vCPUs (AMD EPYC).", "r²SCAN DFPT permittivity and Born charges with their ground state (8 atoms, 147 k-points, 484-point k-mesh for the density and further k-points of its own for the field's response): 70 s on 4 vCPUs (AMD EPYC).", "phono3py and FourPhonon, phonon Boltzmann transport with three-phonon scattering and randomly sampled four-phonon processes, after a fit of force constants to given forces (8 atoms, 1,445 three-phonon q-points): 2.4 min on 16 vCPUs (Intel Xeon).", "Together these used 2.8 vCPU-hours."]}}